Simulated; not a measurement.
{"formula": "CeWO4Cl", "space_group": "Pc", "property": "a calculation that gave no result", "of": "relaxed structure and ground state", "method": {"name": "r²SCANh", "program": "dft", "in_general": "The crystal is relaxed with density functional theory in a plane-wave PAW code, using r²SCANh, a hybrid of r²SCAN with a tenth of exact exchange, with spin. DFT starts from a learned potential's guess (PET-MAD or PET-OMat) where that lies near the starting structure, and from the starting structure too where the guess goes far. A few collinear magnetic orders are tried wherever a moment survives, and the relaxation keeps the starting symmetry unless such an order lowers it. All this is at 0 K, for perfectly ordered crystals, without zero-point energy, spin–orbit coupling, a Hubbard U or long-range dispersion forces. Here r²SCAN relaxes each crystal first and searches its magnetic orders. r²SCANh then relaxes it again on a coarser k-mesh, and its energy is corrected to the usual mesh by the change that r²SCAN shows between the two. That leaves an error of about 2 meV per atom in an insulator, and up to 20 in a metal. Where both functionals give a crystal no moments and a gap of over 0.15 eV, and r²SCAN shows that the coarser mesh displaces its structure, that is corrected in the same way."}, "notes": ["Its times may leave out other runs that it had begun."], "structure": {"relaxed_in": null, "starting_structure": "a measured one from the Crystallography Open Database", "before_relaxation": {"space_group": "Pc", "cell": {"a": 19.606, "b": 5.895, "c": 7.801, "beta": 101.47}, "sites": [["Ce", "2a", 0, 0.0523, 0], ["Ce", "2a", 0.2076, 0.447, 0.8499], ["Ce", "2a", 0.5, 0.0542, 0.7458], ["Ce", "2a", 0.7077, 0.4475, 0.1028], ["W", "2a", 0.2817, 0.0029, 0.1087], ["W", "2a", 0.4254, 0.4984, 0.9294], ["W", "2a", 0.7819, 0.0014, 0.9141], ["W", "2a", 0.9262, 0.497, 0.7389], ["O", "2a", 0.2398, 0.276, 0.586], ["O", "2a", 0.2408, 0.2702, 0.1498], ["O", "2a", 0.2746, 0.0764, 0.8788], ["O", "2a", 0.335, 0.494, 0.9282], ["O", "2a", 0.3714, 0.008, 0.673], ["O", "2a", 0.4269, 0.4361, 0.705], ["O", "2a", 0.47, 0.243, 0.0193], ["O", "2a", 0.4741, 0.2338, 0.4542], ["O", "2a", 0.7403, 0.2711, 0.8424], ["O", "2a", 0.7413, 0.2776, 0.3952], ["O", "2a", 0.7705, 0.0649, 0.1379], ["O", "2a", 0.834, 0.487, 0.669], ["O", "2a", 0.8715, 0.028, 0.4291], ["O", "2a", 0.9343, 0.4565, 0.9679], ["O", "2a", 0.9731, 0.239, 0.2623], ["O", "2a", 0.9741, 0.2463, 0.7056], ["Cl", "2a", 0.0917, 0.4903, 0.0445], ["Cl", "2a", 0.1145, 0.0108, 0.8077], ["Cl", "2a", 0.5919, 0.4882, 0.7957], ["Cl", "2a", 0.615, 0.0153, 0.0579]]}}, "notes_on_the_results": {"notes": ["The electrons did not reach self-consistency."]}, "run_times": {"this_calculation": ["The learned potential PET-MAD, first guess at the structure, which DFT may not use (56 atoms): 25 s on 4 vCPUs (AMD EPYC).", "r²SCAN single point, 111 runs (56 atoms): from 3.3 min to 65 min (both of those: 18 k-points, spin-polarised, light settings) on 16 vCPUs, summing to 31 h.", "r²SCAN single point, 8 runs (56 atoms, spin-polarised): from 36 min to 2.3 h (both of those: 50 k-points) on 32 vCPUs, summing to 9.7 h.", "r²SCAN relaxation, with its SCF unconverged, 12 runs (56 atoms, spin-polarised): from 7.4 min (12 k-points) to 50 min (50 k-points) on 16 vCPUs, summing to 4.7 h.", "r²SCAN relaxation, 12 runs (56 atoms, spin-polarised): from 22 min (12 k-points, 8 steps) to 3.0 h (50 k-points, 8 steps) on 32 vCPUs, summing to 20 h.", "r²SCAN single point, with its SCF unconverged, 9 runs (56 atoms, spin-polarised): from 7.4 min (18 k-points, light settings) to 32 min (64 k-points) on 16 vCPUs, summing to 3.0 h.", "r²SCANh single point, with its SCF unconverged, 3 runs (56 atoms, 4 k-points, spin-polarised): 5.9 to 16 min each on 32 vCPUs, summing to 31 min.", "r²SCANh single point, 3 runs (56 atoms, 4 k-points, spin-polarised): 31 min to 2.2 h each on 32 vCPUs, summing to 4.2 h.", "PBEsol+U single point, with its SCF unconverged, 4 runs (56 atoms, 4 k-points, spin-polarised): 14 to 26 min each on 4 vCPUs (Intel Xeon), summing to 78 min.", "PBEsol+U single point, 2 runs (56 atoms, 4 k-points, spin-polarised): 10 to 31 min each on 16 vCPUs (Intel Xeon).", "PBEsol+U search for the lowest filling of the orbitals, with its SCF unconverged, 2 runs (56 atoms, 4 k-points, spin-polarised, light settings): 8.3 to 26 min each on 4 vCPUs (Intel Xeon).", "r²SCANh relaxation, with its SCF unconverged, 4 runs (56 atoms, 4 k-points, spin-polarised): 4.3 to 21 min each on 32 vCPUs (Intel Xeon), summing to 45 min.", "Together these used 1755 vCPU-hours."]}}